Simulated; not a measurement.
{"formula": "ZnSb2O6", "space_group": "P4_2/mnm", "property": "the band gap in LAK, TASK, mTASK or HLE17, semilocal stand-ins for a hybrid", "method": {"name": "a meta-GGA made for gaps, starting from the crystal as relaxed in r²SCAN", "program": "VASP 6.6.1", "settings": {"functional": "TASK"}, "run_in": "TASK", "in_general": "Each meta-GGA is self-consistent on the ground state's structure and magnetic order, without spin–orbit coupling. Against measured gaps, our mean signed errors for s–p semiconductors and for insulators over 4.5 eV were: TASK +0.1 and −0.5 eV, mTASK +0.4 and +0.5, LAK −0.2 and −2.4, HLE17 −0.3 and −1.7, and r²SCAN −0.6 and −2.5. All were low for oxides with empty d shells, and TASK averaged −0.7 in oxides and fluorides. VASP gives the levels, and our own scripts find the band edges. Any check in GPAW calls Libxc through a wrapper of our own for LAK and HLE17, and makes some of its PAW files afresh."}, "values": {"band_gap_in_TASK_in_eV": 2.15, "excess_of_the_least_direct_gap_over_the_band_gap_in_TASK_in_eV": 0.11}, "structure": {"cell": {"a": 4.682, "c": 9.294}, "sites": [["Zn", "2a", 0, 0, 0], ["Sb", "4e", 0, 0, 0.3322], ["O", "4f", 0.3111, 0.3111, 0], ["O", "8j", 0.3007, 0.3007, 0.3267]], "relaxed_in": "r²SCAN", "starting_structure": "a measured one from the Crystallography Open Database"}, "notes_on_the_results": {"notes": ["Band gap in TASK, by VASP, on the structure that r²SCAN gave: 2.15 eV, indirect, from a point near k = (0.43, 0, 0) to Γ. The least direct gap is 2.25 eV, at Γ. Here k is in the reciprocal axes of the conventional cell.", "Band gap in r²SCAN itself, by our DFT code in the ground state: 1.65 eV, indirect, from a point near k = (0.43, 0, 0) to Γ."]}, "run_times": {"this_calculation": ["VASP, TASK ground state and band-edge search (18 atoms, 75 k-points): 2.9 min on 16 vCPUs (AMD EPYC)."]}}